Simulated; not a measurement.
{"property": "capture of carriers at a defect's level", "host": "rhombohedral LaAlO₃", "formula": "LaAlO3", "space_group": "R-3c", "defect": "Mn on a site of Al", "symbol": "Mn_Al", "level": "(+1/0)", "series": ["Capture at the levels of Mn_Al in rhombohedral LaAlO₃", "Capture at the (+1/0) level of Mn_Al in rhombohedral LaAlO₃, alone and with a neighbouring defect", "Capture at the (+1/0) level of defects on a site of Al in rhombohedral LaAlO₃", "Capture at the (+1/0) level of Mn on a cation's site, in several hosts"], "method": "Every value is calculated by DFT, and not measured, in our plane-wave PAW DFT code. Each is under its method's name: the screened hybrid HSE06; DD-r²SCAN, which is r²SCAN with a share of 1/ε∞ = 0.226 of unscreened exact exchange; the middle-range hybrid HISS; or plain r²SCAN, whose gap is too narrow. The cell has 160 sites, on r²SCAN's lattice, with one mean-value k-point and smooth cutoffs centred on 510 eV (HSE06 and HISS) and 540 eV (DD-r²SCAN and r²SCAN). Each charge's start came from a search of many sites, shapes and spins in r²SCAN and HSE06. HSE06 relaxed those starts. To find two states that a downhill path joins, one charge's structure is then given the other charge and relaxed. Each method relaxed both states at those spins, and followed each along the line through the minima, with closed shells kept unpolarised. Lower electronic states were searched for at both minima's structures, and not at the other points. The points take a looser SCF tolerance than the default, which moved a test's energy by under 0.2 meV. Where the carrier leaves its orbital on the defect, the difference of the two curves is extended as a straight line. Levels have Kumagai and Oba's correction (Phys. Rev. B 89, 195205), and count from that method's own band edges. The ions beyond the cell are added, as a second vibration that a point charge displaces, to the relaxation energies, Huang–Rhys factors, light, barriers and cross-sections. Cross-sections follow Alkauskas, Yan and Van de Walle (Phys. Rev. B 90, 075202), on each method's anharmonic curves. All take HSE06's electron–phonon coupling with the bands within 26 meV of the edge, uncorrected for the cell's charge, and a point charge's Sommerfeld factor at HSE06's harmonic mean mass. That analysis is by our own code. There is no spin–orbit coupling, dispersion term, vibrational entropy or narrowing of the gap by vibrations.", "lab_check": {"result": "This kind missed most of the marks that were set before it was compared with measurements. Only its levels passed. The figures are HSE06's, mostly for Si, Ge and GaN, and no gate oxide or silicon nitride was checked.", "levels": "Passed in HSE06 and DD-r²SCAN, and missed in the other two. 55 of 57 were found, and missed by 0.13 eV on average (10% of the gap), and by up to 0.67. DD-r²SCAN's missed by 0.13, HISS's by 0.18 and r²SCAN's by 0.28. Differences within a host missed by 0.14 eV, which is 90% of their mean size, though those over 0.2 eV had the right sign in 93% of pairs. The only three in oxides (Ga₂O₃ and ZnO) were all about 0.4 eV too shallow (34 to 71% of their depth). HSE06's gaps of GaN and AlN are 8% too narrow, and the other hybrids' 5 to 16% too wide. Oxides' gaps may be further off.", "relaxation_energies": "Missed. 20 were too large by 0.17 eV on average (53% of the measured mean), as an offset and not a factor, and the other hybrids' were larger still. In GaN about 0.07 eV of that comes from how the measured ones are defined. Changes within a host were good to 28%, and those over 0.1 eV had the right sign in 96% of pairs. Ten phonon energies were 37% too low, largely as they leave out the ions beyond the cell.", "light": "Missed. All 16 energies were too low, by 0.45 eV on average (17%; DD-r²SCAN's missed by 12% and HISS's by 11%) and by up to 1.3 in ZnO, though changes over 0.2 eV within a host all had the right sign. Ten widths in GaN were within 11% on average, but their order was unreliable.", "cross_sections": "Missed badly. 30 of 44 got a value. The 16 that release under three times their relaxation energy were off by a median factor of 10, and by up to 10⁵. The other 14 were off by a median factor of about 6,000, and by up to 10¹⁰ or more, nearly all too low, as were all 7 at attractive centres.", "barriers": "Missed. The cross-sections' own had a value for only 11, which missed by 0.02 eV on average, or as much as their size. Of the 16 classical barriers on the curves, 8 were under 0.1 eV, and the rest were 0.12 to 2.3 eV. So a high barrier or a small cross-section here doesn't show that the real capture is slow."}, "known_error": "A random sample, of 69 levels of 25 defects, was repeated in HSE06 in a cell about twice as large, at one k-point. In gaps over 2 eV the levels moved by 0.3% of the gap on average, the relaxation energies by 1.5% of their mean and the barriers by 5% of theirs. In narrower gaps those were 1.3%, 7% and 27%, the last mostly in a few cases. Cross-sections typically moved under twofold, but at worst by over 10⁵ (in Ge). By the later, fuller set of those repeats, about one in nine distances between the minima, and one in seven Huang–Rhys factors, moved by 10% or more. Searching 26 crossings in all coordinates changed their barriers by about 20% of their mean, and lowered 5 by over 0.1 eV. In a small cell, VASP's HSE06 repeated 172 sums of the two relaxation energies to 0.3% of their mean in the wider gaps, and to 0.5% in the narrower. In one more it ended in another electronic state, and was 55% higher. A barrier that rests on an extended curve is rough. Searching 47 defects again, with three times the random moves, found a state that was over 0.1 eV lower at 5 of their 154 stable charges (3%), all in oxides.", "definitions": "Q is the mass-weighted distance along the straight line from the higher charge's minimum (x = 0) to the lower's (x = 1). A charge's relaxation energy is its energy at the other's structure above its own minimum. Its phonon energy is from the cell's curvature along Q about that minimum, and its Huang–Rhys factor counts the phonons in its relaxation. A barrier on the curves is the least classical energy at which the two states meet, with the carrier at its band's edge. Tunnelling or a crossing off the line can make a real activation energy far lower, and a repulsive centre's field adds to it. Marcus's is (released − λ)²/4λ, for the mean relaxation energy λ, where the two are within twofold. A capture is inverted if it releases more than the final charge's relaxation energy. Light's energies are vertical ones, between the level and that band's edge. They're given where they lie in the gap and both charges keep the carrier on the defect, and don't show that it glows. A width is at half height, for a Gaussian. It takes one vibration along the line for all those in the cell, and so is narrower than they would give wherever soft and stiff ones both take part. A cross-section is for direct capture by many phonons alone, into one final structure, and is the coefficient over √(3kT/m), with the density-of-states mass. It leaves out capture through excited or hydrogen-like states, other vibrations, Auger capture and light, so a real one can be far larger. The carrier is taken to be in its band, though many oxides trap holes by themselves. A host's atom between the sites, with an empty site beside it, has sometimes just swung aside by about 1 Å, with its bonds whole. A small v is a vacancy.", "notes_with_values_in_HSE06_unless_they_name_another_method": ["Some of these results are doubtful; see the notes after them."], "band_gap_eV": {"HSE06": 5.47, "DD-r²SCAN": 6.24, "HISS": 6.16, "r²SCAN": 4.39}, "level_above_valence_band_eV": {"HSE06": 2.54, "DD-r²SCAN": 2.88, "HISS": 2.73, "r²SCAN": 2.41}, "distance_between_the_minima_u½Å": {"HSE06": 3.02, "DD-r²SCAN": 2.35, "HISS": 2.56, "r²SCAN": 2.45}, "longest_move_of_an_atom_Å": {"HSE06": 0.19, "DD-r²SCAN": 0.18, "HISS": 0.19, "r²SCAN": 0.18}, "part_of_each_relaxation_energy_from_ions_beyond_the_cell_eV": 0.33, "states": [{"charge": 1, "net_spin_μB": 3, "structure_in_HSE06": "One Mn lies on a 6-fold site of Al, with 6 O at 1.88 Å.", "relaxation_energy_eV": {"HSE06": 1.33, "DD-r²SCAN": 1.37, "HISS": 1.43, "r²SCAN": 1.22}, "phonon_energy_meV": {"HSE06": 32, "DD-r²SCAN": 42, "HISS": 40, "r²SCAN": 37}, "Huang_Rhys_factor": {"HSE06": 36.0, "DD-r²SCAN": 29.0, "HISS": 32.0, "r²SCAN": 28.0}}, {"charge": 0, "net_spin_μB": 4, "structure_in_HSE06": "One Mn lies on a 6-fold site of Al, with 6 O at 1.92 to 2.06 Å.", "relaxation_energy_eV": {"HSE06": 1.45, "DD-r²SCAN": 1.49, "HISS": 1.55, "r²SCAN": 1.3}, "phonon_energy_meV": {"HSE06": 32, "DD-r²SCAN": 41, "HISS": 39, "r²SCAN": 37}, "Huang_Rhys_factor": {"HSE06": 40.0, "DD-r²SCAN": 32.0, "HISS": 36.0, "r²SCAN": 31.0}}], "electron_capture": {"reaction": "Mn_Al(+1) + e⁻ → Mn_Al(0)", "centre": "attractive", "energy_released_eV": {"HSE06": 2.93, "DD-r²SCAN": 3.37, "HISS": 3.43, "r²SCAN": 1.98}, "barrier_rests_on_an_extended_curve_in": "HSE06, DD-r²SCAN, HISS and r²SCAN", "Marcus's_barrier_eV": {"HSE06": 0.43, "DD-r²SCAN": 0.66, "HISS": 0.63, "r²SCAN": 0.1}, "emitted_light_eV": {"HSE06": 1.47, "DD-r²SCAN": 1.88, "HISS": 1.87, "r²SCAN": 0.68}, "its_width_at_0_K_eV": {"HSE06": 0.59}, "absorbed_light_that_frees_the_carrier_eV": {"HSE06": 4.25, "DD-r²SCAN": 4.73, "HISS": 4.86, "r²SCAN": 3.2}, "doubts_on_the_cross_section": "The coupling along the line is very weak, as it is where symmetry forbids it, so other vibrations, or a band just past the edge, may carry the capture. An attractive centre often captures much faster through its hydrogen-like states.", "direct_multiphonon_cross_section_at_300_K_cm²": {"HSE06": 1.6e-20, "DD-r²SCAN": 1.2e-22, "HISS": 2e-22, "r²SCAN": 1.1e-17}, "its_range_among_the_hybrids_in_decades": 2.1, "in_HSE06": {"coupling_eV_per_u½Å": 0.0017, "coupling_taken_at": "Mn_Al(0)", "Sommerfeld_factor_at_300_K": 4.6, "coefficient_at_300_K_cm³_per_s": 2.5e-13, "cross_section_cm²": {"150 K": 3.2e-21, "450 K": 7.6e-20}, "its_activation_energy_near_300_K_eV": 0.09}}, "hole_capture": {"reaction": "Mn_Al(0) + h⁺ → Mn_Al(+1)", "centre": "neutral", "energy_released_eV": {"HSE06": 2.54, "DD-r²SCAN": 2.88, "HISS": 2.73, "r²SCAN": 2.41}, "Marcus's_barrier_eV": {"HSE06": 0.24, "DD-r²SCAN": 0.37, "HISS": 0.26, "r²SCAN": 0.26}, "emitted_light_eV": {"HSE06": 1.21, "DD-r²SCAN": 1.51, "HISS": 1.3, "r²SCAN": 1.19}, "its_width_at_0_K_eV": {"HSE06": 0.54, "DD-r²SCAN": 0.59, "HISS": 0.59, "r²SCAN": 0.54}, "absorbed_light_that_frees_the_carrier_eV": {"HSE06": 3.99, "DD-r²SCAN": 4.36, "HISS": 4.29, "r²SCAN": 3.71}, "direct_multiphonon_cross_section_at_300_K_cm²": {"HSE06": 3.1e-19, "DD-r²SCAN": 8.5e-21, "HISS": 1.8e-19, "r²SCAN": 2.4e-19}, "its_range_among_the_hybrids_in_decades": 1.6, "in_HSE06": {"coupling_eV_per_u½Å": 0.0056, "coupling_taken_at": "Mn_Al(+1)", "Sommerfeld_factor_at_300_K": 1.0, "coefficient_at_300_K_cm³_per_s": 2.2e-12, "cross_section_cm²": {"150 K": 8e-20, "450 K": 1.2e-18}, "its_activation_energy_near_300_K_eV": 0.08}}, "agreement_between_methods": {"the_level_lies": {"in the gap's lower half": "HSE06, DD-r²SCAN and HISS", "in the gap's upper half": "r²SCAN"}, "the_lower_barrier_on_the_curves_is": {"neither, within 0.05 eV or both too high": "HSE06", "the hole's": "DD-r²SCAN and HISS", "the electron's": "r²SCAN"}, "the_electron's_capture_is": {"inverted": "HSE06, DD-r²SCAN, HISS and r²SCAN"}, "the_hole's_capture_is": {"inverted": "HSE06, DD-r²SCAN, HISS and r²SCAN"}, "range_of_λ_among_the_hybrids_as_percent_of_its_mean": 7}, "atoms_in_HSE06": {"orbital_that_takes_the_carrier": "By Löwdin's projections at x = 0.5 and one k-point, which can make like atoms differ, it has 52% on Mn1 (mostly d), 13% on O1 (mostly p) and 13% on O4 (mostly p), and 1% on the half of the atoms that is furthest from the defect.", "bonds_and_near_distances_that_change_most_Å_from_+1_to_0": ["O1–Mn1 1.883 → 2.062", "O4–Mn1 1.883 → 2.062", "Al1–O1 1.959 → 1.829", "Al2–O4 1.959 → 1.829", "La1–O7 2.695 → 2.576", "La2–O8 2.695 → 2.576"], "columns": "atom | place at x = 0, in Å from the defect's middle | move to x = 1, in Å | moments at x = 0 and 1, in μB | Bader charges likewise", "nearest_atoms": ["Mn1 | 0.00 0.00 0.00 | 0.00 0.00 0.00 | 2.72 3.53 | 2.05 1.86", "O1 | 0.21 1.53 1.08 | 0.07 0.15 0.09 | 0.03 0.09 | -1.40 -1.51", "O2 | 1.43 0.58 -1.08 | -0.02 0.01 -0.09 | 0.03 0.04 | -1.40 -1.46", "O3 | 1.22 -0.95 1.08 | 0.08 -0.02 -0.04 | 0.03 0.04 | -1.40 -1.46", "O4 | -0.21 -1.53 -1.08 | -0.07 -0.15 -0.09 | 0.03 0.09 | -1.40 -1.51", "O5 | -1.22 0.95 -1.08 | -0.08 0.02 0.04 | 0.03 0.04 | -1.40 -1.46", "O6 | -1.43 -0.58 1.08 | 0.02 -0.01 0.09 | 0.03 0.04 | -1.40 -1.46", "Al1 | 0.00 3.12 2.20 | 0.01 0.03 0.02 | 0.00 0.01 | 2.59 2.59", "Al2 | 0.00 -3.12 -2.20 | -0.01 -0.03 -0.02 | 0.00 0.01 | 2.59 2.59", "O7 | 1.43 2.48 3.27 | -0.03 0.05 0.12 | 0.00 0.00 | -1.59 -1.59", "O8 | -1.43 -2.48 -3.27 | 0.03 -0.05 -0.12 | 0.00 0.00 | -1.59 -1.59", "O9 | 1.25 4.03 1.09 | 0.06 0.08 0.09 | 0.00 0.00 | -1.59 -1.59", "La1 | 0.00 3.10 5.47 | 0.00 0.00 0.01 | 0.00 0.00 | 2.20 2.19", "La2 | 0.00 -3.10 -5.47 | 0.00 0.00 -0.01 | 0.00 0.00 | 2.20 2.19"]}, "curves_in_HSE06": {"columns": "x | Q in u½Å | the cell's energy in eV above its own minimum, of Mn_Al(+1) | of Mn_Al(0). Brackets mark a point that the curve leaves out, as one charge's electrons are changing their state there or before it, and a dash one that wasn't obtained.", "points": ["-1.37 | -4.15 | 2.633 | –", "-1.04 | -3.15 | 1.426 | –", "-0.71 | -2.14 | 0.622 | –", "-0.36 | -1.10 | 0.154 | (1.786)", "0.00 | 0.00 | 0.000 | 1.125", "0.25 | 0.75 | 0.067 | 0.625", "0.50 | 1.51 | 0.261 | 0.275", "0.75 | 2.26 | 0.574 | 0.068", "1.00 | 3.02 | 0.999 | 0.000", "1.36 | 4.09 | 1.787 | 0.140", "1.74 | 5.25 | 2.851 | 0.603", "2.12 | 6.40 | (3.938) | 1.409", "2.51 | 7.58 | – | 2.614"]}, "host_crystal": {"primitive_cell_Å": ["-2.6844 1.5498 4.3704", "-2.6844 -1.5498 -4.3704", "0.0000 -3.0997 4.3704"], "supercell_matrix": [[-1, 1, -1], [-1, 1, 3], [3, 1, -1]], "nearest_image_Å": 13.1, "means_over_directions_in_r²SCAN": {"optical_permittivity": 4.42, "static_permittivity": 27.1, "mean_longitudinal_optical_phonon_meV": 78}, "masses_of_one_band_and_valley_in_HSE06": {"electron": {"density_of_states": 0.57, "harmonic_mean": 0.56}, "hole": {"density_of_states": 2.6, "harmonic_mean": 1.6}}}, "notes_on_the_results": {"notes_with_values_in_HSE06_unless_they_name_another_method": ["At the other charge's structure Mn_Al(0) has a lower electronic state than the one whose values are given: by 0.10 eV in HISS (net spin 2 μB) and 0.17 eV in r²SCAN (net spin 2 μB).", "In DD-r²SCAN and HISS the carrier changes its orbital on the defect between the minima. The curves keep to one orbital, so barriers beyond that change are less sure."]}, "run_times": ["HSE06 relaxation and search for lower electronic states in our DFT code, 3 runs (160 atoms): 32 to 57 s each on one H100.", "HSE06 in our DFT code: both charges' relaxations, the points of both curves, and the searches for lower electronic states (160 atoms): 256 s on one H100.", "HSE06 relaxation of the perfect supercell, and band edges in the primitive cell, in our DFT code (160 atoms): 13 s on one H100.", "HSE06 electron–phonon couplings with the band edges in our DFT code (160 atoms): 186 s on one H100.", "DD-r²SCAN in our DFT code: both charges' relaxations, the points of both curves, and the searches for lower electronic states (160 atoms): 308 s on one H100.", "DD-r²SCAN relaxation of the perfect supercell, and band edges in the primitive cell, in our DFT code (160 atoms): 14 s on one H100.", "HISS in our DFT code: both charges' relaxations, the points of both curves, and the searches for lower electronic states (160 atoms): 411 s on one H100.", "HISS relaxation of the perfect supercell, and band edges in the primitive cell, in our DFT code (160 atoms): 25 s on one H100.", "r²SCAN in our DFT code: both charges' relaxations, the points of both curves, and the searches for lower electronic states (160 atoms): 1,723 s on 32 vCPUs (AMD EPYC 9755).", "r²SCAN relaxation of the perfect supercell, and band edges in the primitive cell, in our DFT code (160 atoms): 40 s on 32 vCPUs (Intel Xeon)."]}